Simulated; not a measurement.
{"formula": "Cu2HgGeTeS3", "space_group": "Cm", "property": "relaxed structure and formation energy", "method": {"name": "r²SCAN", "program": "dft", "known_error": "On compounds other than oxides and halides in our tests, it missed measured formation enthalpies by 0.06 eV per atom and volumes by 1.6% on average. Its competing phases and elements may have used any of our builds. Put on one zero, their energies agreed within 0.13 meV per atom in nine of ten, but about one magnetic run in fifty ended in another state."}, "notes": ["A learned potential took the relaxation's first steps, and DFT finished it. No distortion of lower symmetry was looked for, except any that an order of spins or orbitals brings, so the crystal may be unstable against one.", "The values with spin–orbit coupling rest on a further run, with no atom moved. All the others leave it out.", "The hull is built from a list of measured and predicted phases of these elements, in the same method. Most of those were relaxed by a learned potential and then loosely by DFT, which in a few left the potential's cell as it was.", "In our tests the cohesive energies of 22 transition metals missed by 0.4 eV per atom on average, and a compound carries its elements' errors in proportion.", "A label such as S1 counts that element's sites, in the structure's order.", "The formation energy is relative to fcc Cu, solid Hg, diamond Ge, trigonal Te and orthorhombic S₈.", "Our list of phases has no other structure of this formula, so none was compared.", "r²SCAN puts Cu's and Ag's filled d levels too high, so such a compound's gap is typically 0.6 to 1.1 eV too narrow, and can close."], "caution": "Some of these results are doubtful; see the notes after them.", "values": {"formation_energy_eV_per_atom": -0.291, "energy_above_hull_meV_per_atom": 73, "cohesive_energy_eV_per_atom": 3.2, "band_gap_eV": 0.2, "gap_is_direct": true, "least_direct_gap_eV": 0.2, "density_g_per_cm3": 5.91, "volume_Å3_per_atom": 21.92, "magnetic_order": "none", "formation_energy_with_spin_orbit_eV_per_atom": -0.293, "band_gap_with_spin_orbit_eV": 0.17, "least_direct_gap_with_spin_orbit_eV": 0.17, "dimensions_of_bonding": 3, "is_polar": true, "nearest_neighbours_Å": {"Ge–S": 2.27, "Cu–S": 2.29, "Ge–Te": 2.57, "Hg–S": 2.57}, "neighbours": {"Cu": "3 S (1 at 2.29 and 2 at 2.32 Å) and 1 Te at 2.58 Å [CuS₃Te, with angles of 98 to 121°]", "Hg": "3 S (1 at 2.57 and 2 at 2.64 Å) and 1 Te at 2.74 Å [HgS₃Te tetrahedron, angles 106 to 113°]", "Ge": "3 S (1 at 2.27 and 2 at 2.28 Å) and 1 Te at 2.57 Å [GeS₃Te tetrahedron, angles 99 to 115°]", "Te": "1 Ge at 2.57 Å, 2 Cu at 2.58 Å and 1 Hg at 2.74 Å", "S1": "1 Ge at 2.27 Å, 2 Cu at 2.29 Å and 1 Hg at 2.57 Å", "S2": "1 Ge at 2.28 Å, 2 Cu at 2.32 Å and 1 Hg at 2.64 Å"}, "shortest_distances_of_other_pairs_Å": {"Cu–Cu": 3.57, "Cu–Ge": 3.73, "Cu–Hg": 3.77, "Hg–Ge": 3.84}, "lowest_mixture_of_other_formulas": [{"formula": "Cu5Ge2S7", "space_group": "C2", "share_of_atoms": 0.7, "formation_energy_eV_per_atom": -0.427, "structure_is_by_analogy": true}, {"formula": "HgTe", "space_group": "F-43m", "share_of_atoms": 0.25, "formation_energy_eV_per_atom": -0.2, "structure_is_from": "the Materials Project"}, {"formula": "GeS2", "space_group": "P2_1/c", "share_of_atoms": 0.037, "formation_energy_eV_per_atom": -0.402, "structure_is_from": "the Materials Project"}, {"formula": "Ge", "share_of_atoms": 0.013}], "energy_above_that_mixture_meV_per_atom": 73}, "structure": {"cell": {"a": 8.054, "b": 8.013, "c": 6.686, "beta": 125.65}, "sites": [["Cu", "4b", 0, 0.223, 0], ["Hg", "2a", 0.4894, 0, 0.4715], ["Ge", "2a", 0.9614, 0, 0.4617], ["Te", "2a", 0.3535, 0, 0.764], ["S", "2a", 0.8818, 0, 0.7364], ["S", "4b", 0.3461, 0.2755, 0.2049]], "relaxed_in": "r²SCAN", "before_relaxation": {"source": "a calculated one from the Open Quantum Materials Database", "space_group": "Cm", "cell": {"a": 8.13, "b": 8.103, "c": 6.735, "beta": 125.61}, "sites": [["Cu", "4b", 0, 0.225, 0], ["Hg", "2a", 0.4956, 0, 0.4717], ["Ge", "2a", 0.9631, 0, 0.4616], ["Te", "2a", 0.3565, 0, 0.7635], ["S", "2a", 0.887, 0, 0.7417], ["S", "4b", 0.3456, 0.275, 0.2037]]}}, "notes_on_the_results": {"notes": ["With a gap as narrow as this crystal's, r²SCAN can put the wrong valley lowest, as it does in Ge.", "Through its 1 Te and 3 S, Cu shares corners with 4 Cu (Cu–S/Te–Cu 102 to 122°), 4 Hg and 4 Ge. Through its 1 Te and 3 S, Hg shares corners with 8 Cu and 4 Ge. Through its 1 Te and 3 S, Ge shares corners with 8 Cu and 4 Hg.", "No moments survive from a start with parallel spins.", "The band gap is direct, at Γ.", "Spin–orbit coupling changes the gap by at most a third, and on average narrows the direct gaps by under a third of the least one, so the bands are taken not to be inverted by it."]}, "run_times": {"relaxation_and_ground_state": ["The learned potential PET-MAD, first guess at the structure, which DFT may not use (8 atoms): 12 s on 4 vCPUs (AMD EPYC).", "r²SCAN single point, 6 runs (8 atoms): from 8 s (75 k-points, light settings) to 22 s (256 k-points) on 4 vCPUs (AMD EPYC), summing to 89 s.", "r²SCAN relaxation (8 atoms, 5×5×5 k-mesh, 6 steps): 14 s on 16 vCPUs (Intel Xeon).", "r²SCAN single point with band energies (8 atoms, 128 k-points, bands at 186 k-points): 14 s on 16 vCPUs (AMD EPYC).", "r²SCAN single point with band energies (8 atoms, 128 k-points, bands at 16 k-points): 15 s on 4 vCPUs (AMD EPYC).", "r²SCAN+SOC single point with band energies, 2 runs (8 atoms, 75 k-points): 12 s (bands at 9 k-points) and 26 s (with a search for the band edges over many further k-points) on 16 vCPUs (AMD EPYC).", "Together these used 25 vCPU-minutes."]}}